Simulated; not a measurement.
{"formula": "Sc2O3", "space_group": "Ia-3", "property": "point defect", "of": {"defect": "Cl on O's site"}, "method": {"name": "r²SCAN supercell at one k-point, searched from several starting structures in PBEsol, corrected for its size, and set against HSE06's band edges, with the energies of the states that are stable or nearly so from a larger supercell of 160 atoms", "program": "VASP 6.6.1, with our DFT code for the band edges and the permittivity, and pydefect 0.10.1 for the correction", "known_error": "Twenty donors' levels were 0.15 eV from measured ones on average, but the seven deeper than 0.1 eV were 0.4 off and the worst 1.4; formation energies were 0.5 eV off for Schottky and Frenkel pairs, nearly all in halides, and a like calculation of neutral oxygen vacancies was 0.8 eV off; those tests had no larger supercell."}, "notes": ["The remaining notes are on the crystal's structure and ground state.", "The gap in r²SCAN is typically 20 to 30% too narrow, by our tests."], "caution": "Some of these results are doubtful; see the notes after them.", "values": {"host_band_gap_eV": 5.7, "stable_charges": [1, 0, -1], "transition_levels": [{"charges": "+1/0", "above_valence_band_eV": 4.89, "below_conduction_band_eV": 0.81}, {"charges": "0/-1", "above_valence_band_eV": 5.18, "below_conduction_band_eV": 0.51}], "formation_energy_with_fermi_level_at_valence_band_top_eV": {"+1": -2.42, "0": 2.47, "-1": 7.65}, "formation_energy_with_fermi_level_in_mid_gap_eV": 0.43, "growth_for_these_energies": {"favours_the_defect": "most", "chemical_potentials_from_elements_at_0_K_eV": {"Cl": -3.39, "O": -6.43}, "in_equilibrium_with": ["solid Sc₂Cl₃ from our own calculations"]}, "unpaired_electrons": {"+1": 0, "0": 1, "-1": 0}, "capture_of_a_carrier": {"charge_before": 0, "captures": "hole", "zero_phonon_line_eV": 4.89, "relaxation_energy_eV": 1.1, "mean_phonon_energy_meV": 60, "huang_rhys_factor": 18.2, "classical_barrier_to_nonradiative_capture_eV": 3.25, "emission_peak_if_radiative_eV": 3.78, "emission_width_at_300_K_eV": 0.67}}, "structure": {"cell": {"a": 9.836}, "sites": [["Sc", "8a", 0, 0, 0], ["Sc", "24d", 0.2859, 0, 0.25], ["O", "48e", 0.0955, 0.1415, 0.6312]], "relaxed_in": "r²SCAN", "starting_structure": "a measured one from the Crystallography Open Database"}, "ground_state": {"method": "r²SCAN", "program": "our DFT code", "energy_above_hull_meV_per_atom": 0, "magnetic_order": "none"}, "notes_on_the_results": {"notes": ["Charges from +1 to −1 were calculated, in a supercell of 80 atoms whose images lie 9.8 Å apart. There, at one mean-value k-point, away from Γ, VASP relaxed 13 defect structures with PBEsol, and then, with r²SCAN, the best at each charge that the defect held. A relaxation stops, often at its first step in the second functional, once it is predicted to gain under 4 meV more in the first or 8 meV in the second, and that gain is counted. One that runs out of steps may have up to 50 meV left. The size correction (after Kumagai and Oba) uses a static permittivity of 15.6.", "Aligned by the mean electrostatic potential, HSE06's valence-band top lies 0.68 eV below r²SCAN's, and its conduction-band bottom 0.57 eV above r²SCAN's, whose gap is 4.45 eV with the supercell's settings. Unless it is said below, a deep level stays put while those edges move, so its depth changes by that edge's shift.", "With r²SCAN, VASP also relaxed the states that are stable or nearly so in a larger supercell, of 160 atoms whose images lie 13.9 Å apart, and corrected them likewise. That changed their energies by −0.02 eV at +1, +0.01 eV at 0, −0.07 eV at 0 with the electron trapped and +0.09 eV at −1. The results include those changes, while the structures, the relaxation that follows a capture and any other state's energy are the first cell's. Counting from the valence-band top, the first cell alone gave (+1/0) at 4.86 eV; (0/−1) at 5.10 eV.", "At a charge of +1, it has 4 Sc at 2.34 to 2.55 Å and 3 O at 2.65 to 2.85 Å, where O had 4 Sc at 2.08 to 2.16 Å and 3 O at 2.73 to 2.84 Å, and lies 0.3 Å off the site. At a charge of 0, with one unpaired electron and 58% of the atoms' spin on two Sc, it has 4 Sc at 2.36 to 2.52 Å and 4 O at 2.68 to 2.86 Å, where O had 4 Sc at 2.08 to 2.16 Å and 4 O at 2.73 to 2.84 Å, and lies 0.3 Å off the site. At a charge of −1, it has 4 Sc at 2.37 to 2.53 Å and 4 O at 2.70 to 2.86 Å, where O had 4 Sc at 2.08 to 2.16 Å and 4 O at 2.73 to 2.84 Å, and lies 0.3 Å off the site.", "At a charge of 0 the defect can capture a hole from the valence-band top, which frees 4.89 eV. The atoms then move, by 2.0 amu^½ Å in mass-weighted distance, and give 1.10 eV to phonons, so the emission peaks at 3.78 eV. Of that relaxation, 0.23 eV is the correction for the cell's size, mostly for the ions' polarisation beyond it. The motion and its forces are only those within the cell. By the forces that set off that motion, the phonons' mean energy is 60 meV, and so the Huang–Rhys factor is 18. That makes the band 0.61 eV wide at half its height in the cold, and 0.67 eV at 300 K. The two states' parabolas cross 3.2 eV up, which is the classical barrier to capture without light. Any error in HSE06's gap passes into these energies. Stiff modes rule the phonons' mean energy, so the Huang–Rhys factor is a lower bound. The hole is taken from its band's edge, though by this method it first traps itself in this crystal, by 0.44 eV, which would lower the zero-phonon line by as much. In our tests in GaN, this method's emission peaks were 0.15 to 0.9 eV too low.", "Cl₂ and O₂ are taken as no richer than at 1000 K and 1 bar, and all else is at 0 K. With the Fermi level less than 2.42 eV above the valence-band top its energy is below zero, so it would form until it had pushed the Fermi level back.", "The level (0/−1) lies inside r²SCAN's own conduction band, and would leave the gap if it moved with that edge to HSE06's. Only the nearest neighbours are listed, so longer bonds may be left out. HSE06 often makes so wide a gap too narrow, by a few tenths of an eV or, in the widest, by over 2 eV, so levels may lie further from one edge or both than is given, and one just inside the true gap may be missed. The edges' error also passes into the formation energies of charged states, and of those with a shallow or localised carrier.", "The remaining notes are on the crystal's structure and ground state.", "Only estimates put some other structures of this formula higher, so one may still be lower. They rest partly on a stored DFT result in ABINIT's r²SCAN, shifted by a fit to the scale of our DFT code's r²SCAN, and partly on a structure that a learned potential relaxed, and DFT didn't."]}, "run_times": {"this_property": ["Our DFT code, r²SCAN single point (40 atoms, 3×3×3 k-mesh): 9 s on 4 vCPUs (AMD EPYC).", "Our DFT code, HSE06 single point with band energies (40 atoms, 3×3×3 k-mesh, bands at 3 k-points): 2.1 min on 16 vCPUs (AMD EPYC).", "Our DFT code, r²SCAN single point with band energies (40 atoms, 4×4×4 k-mesh, bands at 4 k-points): 6 s on 16 vCPUs (AMD EPYC).", "Our DFT code, r²SCAN DFPT Γ-point phonons, permittivity and Born charges with their ground state (40 atoms, 3×3×3 k-mesh, further k-points of its own for the field's response): 77 s on 16 vCPUs (AMD EPYC).", "pydefect, finite-size charge corrections, 22 runs: 2 to 4 s each on 4 vCPUs, summing to 60 s.", "Its runs, timed or not, include those on the perfect crystal, and any on an element, but not those behind its hull of competing phases."]}}